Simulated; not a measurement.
{"material": "amorphous Al₀.₆Sc₀.₄O₁.₅ on InGaAs₂", "family": "amorphous insulators on silicon, germanium and other cubic channels", "design": {"channel": "InGaAs2", "host": "Al", "guest": "Sc", "share": 0.4, "nitrogen": 0}, "what": "one cell of amorphous Al₀.₆Sc₀.₄O₁.₅", "formula": "Al29Sc19O72", "method": "Quenched from the melt with the learned potential PET-MAD, which also gave the vibrations, and relaxed with its cell in r²SCAN (our DFT code). The gap with vibrations is from one snapshot, so its difference from the gap at rest is noisy. A gap is at Γ. It passes over one filled level for every 20 anions, and up to as many empty ones that are spread over fewer than ten atoms. Our DFT code is version 0.2.0, and VASP is version 6.6.1, in our patched build r10. PET-MAD gives forces in two ways, as the gradient of its energy and by a quicker direct prediction, which needn't agree with it. This cell was quenched with the gradient, and the glasses in the method's own check against measurements with the direct forces. The optical permittivity is from r²SCAN in VASP.", "check_against_measurements": {"summary": "This method failed its check, against internal photoemission from one group on 12 channels and photoemission from seven groups on silicon. Between channels, a change in the insulator's conduction edge over the channel's valence edge was 0.68 eV off (root mean square), where 0.5 was allowed and predicting no change gives 0.70. A change of insulator was 0.69 eV off for electrons, against 0.64, and 0.87 for holes, against 0.92. Without silica, both were about twice as far off as predicting no change. Against internal photoemission, the conduction edges of insulators other than silica lay 0.5 eV too low on silicon, on average, and 0.5 eV too high on germanium. Barriers for holes were 0.7 eV too high on average, and Al₂O₃'s and HfO₂'s on silicon 0.9 to 2.3 eV too high. Nine of the alloy channels weren't compared, SiGe among them. The channel's gap, which the barrier for electrons subtracts, is unchecked, as are the density, the permittivity and the bonds.", "properties": {}}, "caveats": ["By our own rule, a cell is partly crystallised if its cations' strongest Bragg peak is over half a perfect crystal's. Glassy ones have 0.15 to 0.4 of it, and some lie between.", "The hybrid's gaps of these glasses can miss those of real films by about 2 eV either way. Silica's is 9.9 eV against a measured 8.9 (Afanas'ev and Stesmans, 2000)."], "quench_ps": 13.8, "partly_crystallised": false, "density_g_cm3": 3.368, "optical_permittivity_zz": 3.307, "gap_ev": {"r2scan": 4.645, "hse06": 5.73, "dielectric_dependent_pbe0": 6.983, "dielectric_dependent_pbe0_with_vibrations": 6.706}, "cations": {"Al": {"anions_around": 4.621, "median_bond_angstrom": 1.818}, "Sc": {"anions_around": 5.947, "median_bond_angstrom": 2.117}}, "largest_force_left_ev_angstrom": 0.039, "structure_from_learned_potential": {"lattice_angstrom": [[11.115, 0.0, 0.0], [0.0, 11.115, 0.0], [0.0, 0.0, 11.115]], "sites_fractional": [["Al", 0.0427, 0.0993, 0.6925], ["O", 0.9524, 0.7564, 0.9075], ["Al", 0.8148, 0.6977, 0.8298], ["O", 0.2115, 0.9714, 0.9578], ["O", 0.9536, 0.168, 0.5823], ["O", 0.1831, 0.745, 0.0287], ["O", 0.5417, 0.9302, 0.7945], ["Al", 0.9921, 0.6557, 0.4318], ["O", 0.4658, 0.265, 0.4402], ["Al", 0.3897, 0.7915, 0.312], ["O", 0.4463, 0.346, 0.8941], ["Sc", 0.0439, 0.5483, 0.6556], ["O", 0.5702, 0.1115, 0.2803], ["O", 0.122, 0.2123, 0.3167], ["Sc", 0.8348, 0.1317, 0.9554], ["O", 0.8649, 0.5619, 0.7444], ["O", 0.4188, 0.9449, 0.3547], ["O", 0.2511, 0.067, 0.4737], ["O", 0.8515, 0.7856, 0.6975], ["O", 0.2335, 0.5457, 0.5805], ["O", 0.5561, 0.7637, 0.3621], ["O", 0.2605, 0.4163, 0.3882], ["O", 0.4125, 0.5207, 0.7659], ["O", 0.2077, 0.2785, 0.9387], ["O", 0.5815, 0.4299, 0.5924], ["Al", 0.6332, 0.6523, 0.0296], ["Sc", 0.348, 0.6873, 0.0757], ["O", 0.9898, 0.1884, 0.0534], ["Al", 0.7376, 0.0851, 0.2846], ["Al", 0.7896, 0.7618, 0.5521], ["Sc", 0.8249, 0.0264, 0.571], ["Sc", 0.0392, 0.8101, 0.7259], ["Sc", 0.308, 0.6688, 0.7035], ["O", 0.9203, 0.583, 0.293], ["O", 0.3036, 0.7534, 0.4472], ["O", 0.6493, 0.1103, 0.9002], ["Al", 0.2857, 0.5927, 0.3999], ["Sc", 0.1132, 0.123, 0.9425], ["O", 0.699, 0.888, 0.5425], ["O", 0.1332, 0.4054, 0.1687], ["O", 0.5932, 0.7982, 0.0903], ["Al", 0.9108, 0.8472, 0.036], ["Al", 0.8461, 0.6027, 0.1442], ["O", 0.8249, 0.4285, 0.1683], ["Sc", 0.5176, 0.1968, 0.9798], ["O", 0.6871, 0.6195, 0.1926], ["O", 0.7761, 0.1824, 0.1636], ["O", 0.0087, 0.6054, 0.0926], ["Al", 0.2322, 0.3148, 0.2679], ["O", 0.4949, 0.5806, 0.0107], ["Al", 0.5433, 0.6753, 0.4988], ["O", 0.2178, 0.0348, 0.1917], ["O", 0.2375, 0.8529, 0.6944], ["O", 0.4449, 0.5591, 0.4496], ["Al", 0.9398, 0.3153, 0.5308], ["Al", 0.5219, 0.2639, 0.2725], ["Al", 0.3736, 0.1573, 0.5235], ["Sc", 0.5788, 0.97, 0.4327], ["Al", 0.7361, 0.498, 0.644], ["Al", 0.5309, 0.774, 0.7787], ["O", 0.6962, 0.6289, 0.5435], ["O", 0.7855, 0.5985, 0.9833], ["Al", 0.533, 0.405, 0.7497], ["Al", 0.1467, 0.4076, 0.0023], ["Al", 0.2201, 0.3925, 0.5414], ["O", 0.7214, 0.1141, 0.446], ["O", 0.3405, 0.8502, 0.1618], ["O", 0.0238, 0.9566, 0.6264], ["O", 0.0272, 0.9065, 0.1211], ["O", 0.0672, 0.7195, 0.5688], ["O", 0.8036, 0.9517, 0.9886], ["O", 0.1316, 0.6524, 0.7915], ["O", 0.3657, 0.2408, 0.2244], ["O", 0.7175, 0.9249, 0.2857], ["O", 0.5707, 0.3068, 0.1216], ["O", 0.9227, 0.5396, 0.5152], ["O", 0.7153, 0.1053, 0.6773], ["O", 0.3062, 0.2792, 0.6082], ["Sc", 0.9306, 0.8946, 0.287], ["Al", 0.5641, 0.0868, 0.7446], ["O", 0.2589, 0.523, 0.988], ["Sc", 0.6207, 0.9369, 0.9686], ["Sc", 0.4009, 0.0375, 0.2026], ["Sc", 0.9576, 0.2228, 0.2272], ["O", 0.1283, 0.6128, 0.351], ["O", 0.3471, 0.6406, 0.2503], ["Sc", 0.8413, 0.4497, 0.8928], ["Sc", 0.1907, 0.8803, 0.5168], ["O", 0.7941, 0.3603, 0.5813], ["O", 0.1844, 0.1174, 0.7584], ["O", 0.9639, 0.1015, 0.8325], ["O", 0.4939, 0.0677, 0.5795], ["O", 0.886, 0.7776, 0.4267], ["O", 0.0729, 0.3742, 0.5966], ["O", 0.6738, 0.466, 0.7916], ["O", 0.4126, 0.1076, 0.8332], ["O", 0.9056, 0.0681, 0.3059], ["Al", 0.0643, 0.5435, 0.2251], ["Al", 0.7259, 0.3223, 0.1102], ["O", 0.659, 0.734, 0.8655], ["O", 0.5402, 0.2494, 0.7136], ["Sc", 0.3275, 0.9408, 0.8276], ["O", 0.0293, 0.4702, 0.9134], ["Al", 0.5099, 0.4191, 0.4542], ["O", 0.4897, 0.0337, 0.0508], ["Al", 0.0846, 0.6423, 0.9502], ["Al", 0.1623, 0.0609, 0.338], ["Sc", 0.7991, 0.4598, 0.3579], ["Al", 0.6734, 0.7795, 0.2305], ["O", 0.6242, 0.3822, 0.3474], ["O", 0.9129, 0.3278, 0.3747], ["O", 0.7706, 0.3057, 0.9591], ["O", 0.8403, 0.7727, 0.1584], ["O", 0.3913, 0.7608, 0.8593], ["Al", 0.1887, 0.8966, 0.0996], ["Sc", 0.6487, 0.2374, 0.5655], ["O", 0.0927, 0.921, 0.3704], ["Sc", 0.3129, 0.2436, 0.7883], ["Al", 0.4004, 0.4934, 0.9226], ["O", 0.4851, 0.7275, 0.636]]}, "structure_after_r2scan": {"lattice_angstrom": [[10.942, -0.059, -0.024], [-0.059, 11.369, -0.139], [-0.024, -0.139, 11.055]], "sites_fractional": [["Al", 0.0476, 0.0952, 0.6897], ["O", 0.9518, 0.7556, 0.9099], ["Al", 0.815, 0.6945, 0.8301], ["O", 0.2086, 0.9696, 0.9568], ["O", 0.9607, 0.1665, 0.5809], ["O", 0.183, 0.7468, 0.0256], ["O", 0.5407, 0.9332, 0.7927], ["Al", 0.9898, 0.6567, 0.4291], ["O", 0.4688, 0.2632, 0.4406], ["Al", 0.3898, 0.791, 0.3127], ["O", 0.4466, 0.3474, 0.898], ["Sc", 0.0401, 0.5518, 0.6499], ["O", 0.5708, 0.1111, 0.2791], ["O", 0.1268, 0.2111, 0.3196], ["Sc", 0.8356, 0.1301, 0.951], ["O", 0.8659, 0.5622, 0.7436], ["O", 0.4204, 0.9417, 0.3583], ["O", 0.2513, 0.0675, 0.4754], ["O", 0.8526, 0.7804, 0.6998], ["O", 0.2353, 0.5477, 0.5772], ["O", 0.5581, 0.7641, 0.3646], ["O", 0.2668, 0.4156, 0.386], ["O", 0.4074, 0.5156, 0.7664], ["O", 0.2061, 0.2803, 0.9363], ["O", 0.5827, 0.4278, 0.5917], ["Al", 0.6316, 0.6568, 0.0283], ["Sc", 0.348, 0.6904, 0.074], ["O", 0.9918, 0.1805, 0.0544], ["Al", 0.739, 0.0854, 0.2863], ["Al", 0.7899, 0.7628, 0.5532], ["Sc", 0.8259, 0.0291, 0.576], ["Sc", 0.0402, 0.8105, 0.728], ["Sc", 0.3074, 0.6676, 0.7071], ["O", 0.9186, 0.5841, 0.2907], ["O", 0.3059, 0.7519, 0.4483], ["O", 0.6453, 0.111, 0.9064], ["Al", 0.2881, 0.5931, 0.3994], ["Sc", 0.1172, 0.1221, 0.942], ["O", 0.7031, 0.8904, 0.5468], ["O", 0.1322, 0.402, 0.1677], ["O", 0.5907, 0.8011, 0.0905], ["Al", 0.9086, 0.8486, 0.0363], ["Al", 0.8437, 0.6041, 0.1427], ["O", 0.8207, 0.4345, 0.1651], ["Sc", 0.5078, 0.194, 0.9845], ["O", 0.6833, 0.6253, 0.189], ["O", 0.7782, 0.1867, 0.1706], ["O", 0.0103, 0.6019, 0.0919], ["Al", 0.2339, 0.3135, 0.2658], ["O", 0.4925, 0.584, 0.0079], ["Al", 0.5426, 0.6755, 0.4979], ["O", 0.2173, 0.0333, 0.1938], ["O", 0.2359, 0.8516, 0.6958], ["O", 0.4483, 0.5576, 0.447], ["Al", 0.9408, 0.3086, 0.53], ["Al", 0.5244, 0.261, 0.2714], ["Al", 0.3736, 0.1606, 0.5241], ["Sc", 0.5804, 0.9702, 0.4377], ["Al", 0.7378, 0.4986, 0.642], ["Al", 0.5321, 0.7794, 0.7777], ["O", 0.694, 0.6312, 0.5474], ["O", 0.7838, 0.6004, 0.9806], ["Al", 0.5314, 0.4052, 0.7499], ["Al", 0.1432, 0.4079, 0.9994], ["Al", 0.2214, 0.3962, 0.5392], ["O", 0.7225, 0.1132, 0.4496], ["O", 0.3392, 0.85, 0.1642], ["O", 0.019, 0.9539, 0.627], ["O", 0.0271, 0.905, 0.1243], ["O", 0.0673, 0.7202, 0.5667], ["O", 0.8039, 0.9545, 0.9917], ["O", 0.1297, 0.6522, 0.7898], ["O", 0.3667, 0.2389, 0.2197], ["O", 0.7171, 0.9271, 0.2869], ["O", 0.5737, 0.301, 0.1207], ["O", 0.9146, 0.5446, 0.5111], ["O", 0.7162, 0.1113, 0.6828], ["O", 0.3029, 0.2826, 0.606], ["Sc", 0.9292, 0.8944, 0.2886], ["Al", 0.5628, 0.0903, 0.747], ["O", 0.2541, 0.5247, 0.9879], ["Sc", 0.6182, 0.9389, 0.9709], ["Sc", 0.4017, 0.0335, 0.2066], ["Sc", 0.961, 0.2168, 0.2293], ["O", 0.1287, 0.607, 0.3524], ["O", 0.3477, 0.6434, 0.2489], ["Sc", 0.838, 0.4501, 0.8913], ["Sc", 0.1929, 0.8778, 0.5167], ["O", 0.7981, 0.3586, 0.5859], ["O", 0.1904, 0.1141, 0.7562], ["O", 0.9665, 0.099, 0.8292], ["O", 0.4935, 0.0714, 0.581], ["O", 0.8836, 0.7761, 0.424], ["O", 0.0711, 0.3807, 0.5916], ["O", 0.6745, 0.4659, 0.7915], ["O", 0.4121, 0.1099, 0.8336], ["O", 0.909, 0.0669, 0.3073], ["Al", 0.064, 0.5397, 0.2233], ["Al", 0.7301, 0.3199, 0.1085], ["O", 0.6592, 0.7376, 0.8656], ["O", 0.5354, 0.2515, 0.714], ["Sc", 0.3301, 0.9424, 0.8287], ["O", 0.0273, 0.4693, 0.909], ["Al", 0.5089, 0.4182, 0.4525], ["O", 0.4795, 0.0297, 0.0472], ["Al", 0.0852, 0.6401, 0.95], ["Al", 0.1605, 0.0606, 0.3407], ["Sc", 0.802, 0.4589, 0.3562], ["Al", 0.6732, 0.7811, 0.2314], ["O", 0.6242, 0.3823, 0.3449], ["O", 0.9139, 0.3272, 0.3737], ["O", 0.7809, 0.303, 0.9584], ["O", 0.8397, 0.7732, 0.1579], ["O", 0.3924, 0.7648, 0.8596], ["Al", 0.1884, 0.896, 0.0986], ["Sc", 0.6486, 0.2384, 0.5685], ["O", 0.0938, 0.9207, 0.3715], ["Sc", 0.3148, 0.2454, 0.7859], ["Al", 0.3976, 0.4914, 0.9239], ["O", 0.4834, 0.7264, 0.6368]]}, "run_times": ["r²SCAN and HSE06 on the channel's crystal in our DFT code (8 atoms): 279 s on 16 vCPUs (AMD EPYC).", "melt and quench of the insulator on the channel with PET-MAD, 10 runs (260 atoms): 1,115 to 1,648 s each on 16 vCPUs (AMD EPYC).", "r²SCAN relaxation of the stack in our DFT code, 10 runs (260 atoms): 337 to 635 s each on 16 vCPUs (Intel Xeon).", "melt, quench and vibrations of the glass with PET-MAD, on its energy's gradient, 6 runs (120 atoms): 4,727 to 6,470 s each on 4 vCPUs (AMD EPYC).", "r²SCAN relaxation of the glass in our DFT code, 6 runs (120 atoms): 96 to 236 s each on 16 vCPUs (AMD EPYC, Intel Xeon).", "levels of the glass in our DFT code, once with HSE06 and twice with dielectric-dependent PBE0, 6 runs (120 atoms): 203 to 585 s each on 16 vCPUs (AMD EPYC, Intel Xeon)."]}